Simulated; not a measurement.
{"formula": "Y2AuIn", "space_group": "P4/mmm", "property": "surface energy and work function", "of": {"face": "(1 0 0)", "terminations": ["2 Y, with AuIn at 1.80 Å beneath it as cut", "AuIn, with 2 Y at 1.80 Å beneath it as cut"]}, "method": {"name": "r²SCAN on a slab", "program": "dft", "known_error": "In our r²SCAN tests, work functions were 0.2 eV too low on average and up to 0.7 (37 faces of 16 crystals), and five elements' mean surface energies within 21% of measurement; compounds' are untested."}, "notes": ["The surface stress is rough: in our test on one face of a metal, it went from 0.8 to 1.9 N/m with the mesh and the thickness.", "The slab's two sides differ, so its energy and stress are their means, and any pair of numbers is in the order of the terminations.", "The slab is bare and stoichiometric. A learned potential (PET-OMat) chose its cut and starting positions, from which r²SCAN relaxed it, with its middle held. A reconstruction may have been missed, and no other thickness was tried.", "The values leave out spin–orbit coupling."], "values": {"mean_surface_energy_J_per_m2": 1.34, "work_function_eV": [3.22, 4.39], "mean_tensile_surface_stress_averaged_over_directions_N_per_m": 0.6, "outer_atoms_move_out_from_slab_middle_A": [{"Y": -0.1}, {"Au": -0.2, "In": -0.1}]}, "structure": {"cell": {"a": 3.608, "c": 7.646}, "sites": [["Y", "2g", 0, 0, 0.231], ["Au", "1c", 0.5, 0.5, 0], ["In", "1d", 0.5, 0.5, 0.5]], "relaxed_in": "r²SCAN", "starting_structure": "a calculated one from the Alexandria database", "slab": {"atoms": 16, "thickness_A": 14.4, "surface_cell": {"a": 3.61, "b": 7.65, "gamma": 90.0}}}, "ground_state": {"method": "r²SCAN", "program": "dft", "energy_above_hull_meV_per_atom": 27, "magnetic_order": "none"}, "notes_on_the_results": {"notes": ["The cut breaks 14.5 Y–Au (3.10 Å), 14.5 Y–In (3.28 Å), 7.3 Y–Y (3.61 Å), 3.6 Au–Au (3.61 Å) and 3.6 In–In (3.61 Å) bonds per nm², for the two new faces together.", "Another cut of this face gives 1.35 J/m²."]}, "run_times": {"this_property": ["The learned potential PET-OMat, first guess at the structure, which DFT may not use (4 atoms): 12 s on 4 vCPUs (AMD EPYC).", "The learned potential PET-OMat, screening and relaxations of candidate slabs, 3 runs (at most 112 atoms): from 24 s (1 face) to 3.2 min (14 faces) on 16 vCPUs (AMD EPYC), summing to 4.5 min.", "r²SCAN relaxation in a fixed cell, 3 runs (cell with vacuum): from 29 s (16 atoms, 50 k-points, 4 steps) to 94 s (32 atoms, 30 k-points, 6 steps) on 16 vCPUs (Intel Xeon), summing to 3.4 min.", "r²SCAN relaxation in a fixed cell (8 atoms, 100 k-points, cell with vacuum, 4 steps): 31 s on 4 vCPUs (Intel Xeon).", "r²SCAN single point, 3 runs (cell with vacuum): from 43 s (16 atoms, 120 k-points) to 3.0 min (32 atoms, 60 k-points) on 16 vCPUs, summing to 4.4 min.", "r²SCAN single point, 5 runs: from 20 s (4 atoms, 2,025 k-points) to 54 s (4 atoms, 2,250 k-points) on 4 vCPUs (Intel Xeon), summing to 3.4 min.", "Together these used 3.6 vCPU-hours.", "These runs were for 4 cuts of its faces together."]}}